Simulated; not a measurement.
{"formula": "C13H14ClN3O2", "space_group": "P2_1", "property": "orbital make-up of the electronic states", "method": {"name": "r²SCAN+rVV10, with Löwdin's projections of the states", "program": "our DFT code", "known_error": "In our tests on 61 crystals, our DFT code and VASP agreed within 0.05 eV on a centre and 1 point on a share nine times in ten, but another choice of orbitals often changes a share by 10 to 60% of itself, and typically moves a centre by 0.1 eV, or by 0.3 for an early metal's d and 0.7 for a metal's p."}, "notes": ["Our DFT code projects the states on free atoms' orbitals, made orthogonal by Löwdin's method, and our own script averages over energy, so counts and shares are approximate.", "A shell's centre is the mean energy of the middle 80% of its filled states, over all its element's atoms, and its marks are the means around their 10% and 90% points. Its count includes its share of the bonds, so a formally empty shell has one too.", "What a shell has below the lowest energy that is counted, as in the 2s bands of N, O and F, is left out, so its count can be short.", "Energies are from the valence-band top, and states are counted down to −12 eV. A shell may have gaps between its marks, so its centre is a mean and needn't be a level. Weight in a distant band can pull a mark far out, and the centre too.", "The shares of the highest filled and the lowest empty state are means over any states that are degenerate with them. Those within 0.3 eV can differ, since a flatter band nearby can outweigh that state.", "The rest of the states lies in shells that aren't named, such as most elements' outer s, or in no orbital, as between the atoms.", "The remaining notes are on the crystal's structure and ground state.", "In a crystal of molecules, the gap in r²SCAN+rVV10 was typically 35 to 45% narrower than by G₀W₀ in our tests."], "values": {"filled_shells": {"C 2p": {"electrons_per_atom": 2.8, "centre_eV": -4.91, "lower_mark_eV": -9.4, "upper_mark_eV": -1.4}, "H 1s": {"electrons_per_atom": 0.7, "centre_eV": -5.19, "lower_mark_eV": -9.8, "upper_mark_eV": -2.3}, "O 2p": {"electrons_per_atom": 4.7, "centre_eV": -3.67, "lower_mark_eV": -7.6, "upper_mark_eV": -0.5}, "N 2p": {"electrons_per_atom": 3.0, "centre_eV": -5.57, "lower_mark_eV": -8.8, "upper_mark_eV": -1.3}, "Cl 3p": {"electrons_per_atom": 5.1, "centre_eV": -3.14, "lower_mark_eV": -6.4, "upper_mark_eV": -1.4}}, "shares_within_0.3_eV_of_the_valence_band_top_percent": {"C 2p": 58, "N 2p": 28, "Cl 3p": 6, "O 2p": 5, "H 1s": 1, "the rest": 1}, "shares_within_0.3_eV_of_the_conduction_band_bottom_percent": {"N 2p": 55, "C 2p": 29, "O 2p": 5, "H 1s": 3, "the rest": 8}, "shares_of_the_highest_filled_state_percent": {"C 2p": 64, "N 2p": 21, "O 2p": 7, "Cl 3p": 7, "H 1s": 1, "the rest": 1}, "shares_of_the_lowest_empty_state_percent": {"N 2p": 57, "C 2p": 26, "O 2p": 4, "H 1s": 3, "Cl 3p": 1, "the rest": 9}}, "structure": {"cell": {"a": 4.733, "b": 13.497, "c": 10.052, "beta": 98.21}, "sites": [["C", "2a", 0.0089, 0, 0.3859], ["C", "2a", 0.0213, 0.7499, 0.8958], ["C", "2a", 0.0359, 0.8531, 0.8322], ["C", "2a", 0.0547, 0.8305, 0.127], ["C", "2a", 0.0929, 0.3401, 0.7471], ["C", "2a", 0.0805, 0.9022, 0.3589], ["C", "2a", 0.0982, 0.2583, 0.9745], ["C", "2a", 0.0908, 0.932, 0.0604], ["C", "2a", 0.1688, 0.0544, 0.4885], ["C", "2a", 0.2136, 0.9232, 0.9289], ["C", "2a", 0.3197, 0.8605, 0.4346], ["C", "2a", 0.4051, 0.0094, 0.5614], ["C", "2a", 0.4849, 0.9132, 0.5355], ["H", "2a", 0.1181, 0.4685, 0.9583], ["H", "2a", 0.1099, 0.1983, 0.17], ["H", "2a", 0.1117, 0.1296, 0.5119], ["H", "2a", 0.1241, 0.8466, 0.7378], ["H", "2a", 0.1806, 0.3827, 0.1921], ["H", "2a", 0.2383, 0.7201, 0.9189], ["H", "2a", 0.242, 0.2073, 0.7574], ["H", "2a", 0.2271, 0.9788, 0.1317], ["H", "2a", 0.2235, 0.9966, 0.8837], ["H", "2a", 0.2686, 0.7985, 0.1565], ["H", "2a", 0.3015, 0.3755, 0.7766], ["H", "2a", 0.3778, 0.785, 0.4141], ["H", "2a", 0.3275, 0.3802, 0.4078], ["H", "2a", 0.4332, 0.8955, 0.949], ["O", "2a", 0.1287, 0.246, 0.6878], ["O", "2a", 0.3076, 0.211, 0.9528], ["N", "2a", 0.2321, 0.5397, 0.6959], ["N", "2a", 0.3182, 0.6225, 0.6722], ["N", "2a", 0.425, 0.6971, 0.6641], ["Cl", "2a", 0.3851, 0.5763, 0.3131]], "relaxed_in": "r²SCAN+rVV10", "starting_structure": "a measured one from the Crystallography Open Database"}, "ground_state": {"method": "r²SCAN+rVV10", "program": "our DFT code", "energy_above_hull_meV_per_atom": 301, "magnetic_order": "none"}, "notes_on_the_results": {"notes": ["The remaining notes are on the crystal's structure and ground state.", "Its volume ends 8% smaller than in the measured structure from which it began. The calculation leaves out thermal and zero-point expansion."]}, "run_times": {"this_property": ["Our DFT code, r²SCAN+rVV10 single point with density of states (66 atoms, 54 k-points, 360-point k-mesh for the density of states): 5.5 min on 16 vCPUs (Intel Xeon)."]}}